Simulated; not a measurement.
{"formula": "Cs3La2NpTe6", "space_group": "C2/m", "property": "magnetic ground state among collinear orders", "method": {"name": "r²SCAN+rVV10", "program": "dft", "known_error": "On compounds of Ce, Yb and the actinides in our tests, it told rightly whether a magnet has a net moment or is an antiferromagnet in 29 of 41, and gave moments to 30 of 43 that have no magnetic order."}, "notes": ["The moments are spins alone, and a site's is that within a sphere whose radius is about 0.4 of its atom's shortest bond.", "A partly filled 5f shell has several states in r²SCAN, and a calculation can end in one that is up to 0.1 eV per atom above the lowest, with another gap and another ranking of the magnetic orders.", "The moments on neptunium are the spins alone, without the orbital moment, which opposes the spin and is usually as large or larger. The real moments on neptunium, and their order, may be quite different, or they may vanish.", "Spin–orbit coupling, which is left out, splits the 5f bands of neptunium, and may change the band gap markedly.", "With moments on an open 5f shell, the gap in r²SCAN+rVV10 was typically one to two thirds of HSE06's in our tests, both without spin–orbit coupling, which may narrow them."], "caution": "Some of these results are doubtful; see the notes after them.", "values": {"magnetic_order": "ferromagnetic", "kind_of_order_is_decided_in_this_method": false, "net_moment_μB_per_formula_unit": 4.0, "magnetisation_T": 0.092, "site_moments_μB": {"Np": 3.86}, "list_of_orders": [{"order": "spins opposed in all of the Np–Np pairs at 8.13 Å and none at 9.26 Å", "energy_meV_per_magnetic_atom": -1.0}, {"order": "spins opposed in half of the Np–Np pairs at 8.13 Å and none at 9.26 Å", "energy_meV_per_magnetic_atom": -1.0}, {"order": "spins opposed in half of the Np–Np pairs at 8.13 Å and all at 9.26 Å", "energy_meV_per_magnetic_atom": -0.8}, {"order": "parallel spins", "energy_meV_per_magnetic_atom": 0}]}, "structure": {"cell": {"a": 8.139, "b": 14.071, "c": 9.26, "beta": 106.94}, "sites": [["Cs", "2a", 0, 0, 0], ["Cs", "4g", 0, 0.3316, 0], ["La", "4h", 0, 0.1663, 0.5], ["Np", "2d", 0, 0.5, 0.5], ["Te", "4i", 0.2375, 0, 0.6981], ["Te", "8j", 0.2303, 0.336, 0.6974]], "relaxed_in": "r²SCAN+rVV10", "starting_structure": "a calculated one from the Alexandria database"}, "ground_state": {"method": "r²SCAN+rVV10", "program": "dft", "energy_above_hull_meV_per_atom": 0}, "notes_on_the_results": {"notes": ["By their coarse meshes of k-points, the list's energies can be several meV off.", "The magnetic order is undecided, since the lowest states are too close to rank with confidence. One of them has opposed spins and no net moment, and the values are for another. The spins lie 8.1 Å or more apart and hardly couple, so they would be paramagnetic at all but the lowest temperatures.", "No state is clearly lower than this one, of those found from six collinear starts. The list's distances and energies, per Np, are from rougher runs with fewer k-points, on the structure relaxed from parallel spins. With the two compared states relaxed and with the full k-points, the best other state lies 0.2 meV per Np lower. That is so slight that parallel spins are shown by convention. The gap depends on the order: in r²SCAN+rVV10 and on the same k-points, another state, with opposed spins and no net moment, has a gap that is 0.13 eV wider. The list leaves out further states, from 0.0 up.", "Its bands and formation energy have no values with spin–orbit coupling, since the further runs for that didn't find the crystal's gap again, even without the coupling.", "The sizes of their spin moments in μB with the coupling, and in brackets without it, are: Np 3.71 (3.86), net 3.88 (4.00) per formula unit."]}}